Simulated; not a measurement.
{"formula": "RhPt8Ga6", "space_group": "R-3", "property": "orbital make-up of the electronic states", "method": {"name": "r²SCAN, with Löwdin's projections of the states", "program": "our DFT code", "known_error": "In our tests on 61 crystals, our DFT code and VASP agreed within 0.05 eV on a centre and 1 point on a share nine times in ten, but another choice of orbitals often changes a share by 10 to 60% of itself, and typically moves a centre by 0.1 eV, or by 0.3 for an early metal's d and 0.7 for a metal's p."}, "notes": ["Our DFT code projects the states on free atoms' orbitals, made orthogonal by Löwdin's method, and our own script averages over energy, so counts and shares are approximate.", "A shell's centre is the mean energy of the middle 80% of its filled states, over all its element's atoms, and its marks are the means around their 10% and 90% points. Its count includes its share of the bonds, so a formally empty shell has one too.", "Energies are from the Fermi level, and states are counted down to −12 eV, or −17 for Ga 4s and Ga 4p. A shell may have gaps between its marks, so its centre is a mean and needn't be a level. Weight in a distant band can pull a mark far out, and the centre too.", "Densities of states are of both spins, and are converged to about 5%, except beside narrow peaks and in dips. Those at the Fermi level are averaged over about 0.1 eV, so beside a steep edge they take in its tail.", "The rest of the states lies in shells that aren't named, such as most elements' outer s, or in no orbital, as between the atoms. Most metals' empty p shells aren't projected on, so their neighbours' counts and shares take in part of that weight.", "These states are calculated without spin–orbit coupling, which would split Pt 5d."], "structure": {"cell": {"a": 7.234, "c": 15.627}, "sites": [["Rh", "3a", 0, 0, 0], ["Pt", "6c", 0, 0, 0.333], ["Pt", "18f", -0.0001, 0.3376, 0.891], ["Ga", "18f", 0, 0.6728, 0.9364]], "relaxed_in": "r²SCAN", "starting_structure": "a calculated one from the Alexandria database"}, "values": {"filled_shells": {"Rh 4d": {"electrons_per_atom": 8.4, "centre_eV": -2.79, "lower_mark_eV": -5.4, "upper_mark_eV": -1.4}, "Pt 5d": {"electrons_per_atom": 9.0, "centre_eV": -3.96, "lower_mark_eV": -6.2, "upper_mark_eV": -2.1}, "Ga 4s": {"electrons_per_atom": 1.1, "centre_eV": -8.17, "lower_mark_eV": -10.6, "upper_mark_eV": -2.9}, "Ga 4p": {"electrons_per_atom": 2.2, "centre_eV": -4.92, "lower_mark_eV": -8.6, "upper_mark_eV": -1.5}}, "states_at_the_fermi_level_per_eV_per_atom": 0.37, "mean_states_per_eV_per_atom_in_ranges_from_the_fermi_level": {"−1.5 to 0 eV": 0.25, "−0.3 to 0 eV": 0.21, "0 to 0.3 eV": 0.58, "0 to 1.5 eV": 0.42}, "shares_at_the_fermi_level_percent": {"Pt 5d": 47, "Ga 4p": 25, "Rh 4d": 12, "Ga 4s": 3, "the rest": 13}, "states_at_the_fermi_level_per_eV_per_atom_of_its_element": {"Rh 4d": 0.69, "Pt 5d": 0.33, "Ga 4s": 0.03, "Ga 4p": 0.23}}, "ground_state": {"method": "r²SCAN", "program": "our DFT code", "energy_above_hull_meV_per_atom": 58, "magnetic_order": "none"}, "notes_on_the_results": {"notes": ["Within 1.5 eV of the Fermi level the density of states, per eV and atom and averaged over about 0.1 eV, is highest (0.61) at +0.10 eV. Within 1.5 eV of the Fermi level it is lowest (0.14) at −0.55 eV."]}, "run_times": {"this_property": ["Our DFT code, r²SCAN single point with density of states (15 atoms, 6×6×6 k-mesh, 12×12×12 k-mesh for the density of states): 79 s on 16 vCPUs (Intel Xeon)."]}}